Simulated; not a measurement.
{"formula": "Ru2Si3", "space_group": "Pbcn", "property": "point defect", "of": {"defect": "B on Si's site", "site": ["Si", "8d", 0.1792, 0.0631, 0.5869]}, "method": {"name": "HSE06 supercell at one k-point, with the atoms relaxed from where r²SCAN left them after a search in PBEsol, and corrected for its size, with r²SCAN's changes of energy in a larger supercell of 160 atoms", "program": "VASP 6.6.1, with our DFT code for the band gap and the permittivities, and pydefect 0.10.1 for the correction", "known_error": "Only two deep acceptors' levels were checked, which were 0.06 and 0.13 eV deeper than measured; those tests had no larger supercell and no relaxation in the hybrid."}, "notes": ["This method can miss carriers that trap themselves on low-spin Co in its oxides, so it may miss one on Ru here, and a shallow level may in truth be deep.", "Only the nearest neighbours are listed, so longer bonds may be left out. An element's sites are numbered in the order in which the structure lists them.", "A shallow level's depth isn't the hybrid's own, since the model takes its mass and permittivity from the study in r²SCAN.", "The remaining notes are on the crystal's structure and ground state.", "In an intermetallic compound, boride, carbide or silicide of a transition metal, the gap in r²SCAN can be too wide as well as too narrow."], "caution": "Some of these results are doubtful; see the notes after them.", "structure": {"cell": {"a": 11.084, "b": 8.946, "c": 5.536}, "sites": [["Ru", "4c", 0, 0.0399, 0.25], ["Ru", "4c", 0, 0.5761, 0.25], ["Ru", "8d", 0.2456, 0.1877, 0.2372], ["Si", "8d", 0.0739, 0.2062, 0.9428], ["Si", "8d", 0.1328, 0.3972, 0.3964], ["Si", "8d", 0.1792, 0.0631, 0.5869]], "relaxed_in": "r²SCAN", "starting_structure": "a calculated one from the Materials Project"}, "values": {"host_band_gap_eV": 1.09, "stable_charges": [0, -1], "transition_levels": [{"charges": "0/-1", "above_valence_band_eV": 0.0, "below_conduction_band_eV": 1.09, "kind": "shallow acceptor"}]}, "ground_state": {"method": "r²SCAN", "program": "our DFT code", "energy_above_hull_meV_per_atom": 0, "magnetic_order": "none"}, "notes_on_the_results": {"notes": ["Charges from +1 to −1 were calculated, in a supercell of 80 atoms whose images lie 10.5 Å apart. There, at one mean-value k-point, away from Γ, VASP relaxed 44 defect structures with PBEsol, and then, with r²SCAN, the best at each charge that the defect held. A relaxation stops, often at its first step in the second functional, once it is predicted to gain under 4 meV more in the first or 8 meV in the second, and that gain is counted. One that runs out of steps may have up to 50 meV left. The size correction (after Kumagai and Oba) uses a static permittivity of 45 to 81 by axis. Each of three sites of Si had its own search through the charges. The numbers here are for the site Si3, on which the defect costs least in r²SCAN, to within 0.05 eV, at a charge of −1.", "VASP then relaxed the perfect cell and two of the defect's structures in HSE06, on the same lattice. The perfect cell's atoms moved by up to 0.02 Å, which gained 0.05 eV, and the defect's structures were given the same moves beforehand. The valence-band top is the perfect cell's highest level, moved by r²SCAN's step from its k-point to the true top, and the gap of 1.1 eV is HSE06's by our DFT code.", "With r²SCAN, VASP also relaxed the states that are stable or nearly so in a larger supercell, of 160 atoms whose images lie 14.2 Å apart, and corrected them likewise. That changed their energies by 0.00 eV at −1. HSE06 wasn't run in that cell, and its energies at those charges are given the same changes.", "As the Fermi level rises through the gap, the defect's charge goes from 0 to −1. (0/−1) is shallow: no deeper state of its hole was found, and a hydrogen-like model with a calculated band mass of 0.3 free-electron masses binds it by under 0.01 eV. No positive state was found to be stable in the gap.", "Counting from the valence-band top, the study from r²SCAN's energies, in the same gap, has (0/−1) shallow, under 0.01 eV from the valence-band top by a hydrogen-like model.", "At a charge of −1, it has 5 Ru at 2.25 to 2.78 Å and 4 Si at 2.46 to 2.78 Å, where Si had 5 Ru at 2.35 to 2.73 Å and 4 Si at 2.63 to 2.81 Å.", "In HSE06 some of the charge is in a band at a charge of 0, so that state is left out.", "The defect's own relaxation in HSE06 gained 0.01 eV at −1.", "The levels on the other sites are only for information, and are from r²SCAN's energies in the first supercell, counted from HSE06's valence-band top. On Si1 it costs 0.07 eV more in mid-gap, and has (0/−1) shallow, under 0.01 eV from the valence-band top by a hydrogen-like model. On Si2 it costs 0.29 eV more in mid-gap, and has (0/−1) shallow, under 0.01 eV from the valence-band top by a hydrogen-like model.", "These further numbers aren't settled. A state at a charge of 0 isn't counted, since some of the charge is in a band. If it is counted, then by HSE06's own states, at 0 and −1, (0/−1) lies 0.26 eV inside the valence band. The energy of so spread a hole depends on the cell. At its one k-point, the perfect crystal's highest filled level lies 0.44 eV below the valence-band top, and the hole gains up to 0.12 eV by exchange with itself.", "The remaining notes are on the crystal's structure and ground state.", "Learned potentials relaxed some other structures of this formula and put them higher, and DFT didn't calculate them, so one may still be lower."]}, "run_times": {"this_property": ["Our DFT code, r²SCAN single point (40 atoms, 16 k-points): 28 s on 4 vCPUs (AMD EPYC).", "Our DFT code, HSE06 single point with band energies (40 atoms, 45 k-points, bands at 4 k-points): 5.8 min on 32 vCPUs (AMD EPYC).", "Our DFT code, r²SCAN single point with band energies (40 atoms, 32 k-points, bands at 4 k-points): 14 s on 16 vCPUs (AMD EPYC).", "Our DFT code, r²SCAN DFPT Γ-point phonons, permittivity and Born charges with their ground state (40 atoms, 90 k-points, further k-points of its own for the field's response): 9.1 min on 16 vCPUs (AMD EPYC).", "pydefect, finite-size charge corrections, 44 runs: 2 to 3 s each on 4 vCPUs, summing to 99 s.", "Its runs, timed or not, include those on the perfect crystal, and the semilocal search for the defect's structures."]}}